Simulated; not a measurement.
{"formula": "Bi(TeO3)F", "space_group": "Pca2_1", "property": "second-order optical susceptibility", "method": {"name": "r²SCAN perturbation theory to third order, for the electrons at low frequency with the ions held", "program": "The DFT code, with our own scripts for the figures over directions", "known_error": "In our tests on 17 crystals with gaps over 1.5 eV in r²SCAN, a main entry was typically 15% from the one measured with infrared light and at worst 3 times it, in NaNO₂, and small entries were far rougher."}, "notes": ["The response has local fields but no excitons, and keeps r²SCAN's own gap, which is about 3.9 eV on its k-mesh, though a mesh can miss the band edges.", "d is half of χ⁽²⁾, in Voigt's notation with x, y and z along a, b and c. Symmetry, and Kleinman's at low frequency, gives the entries that aren't listed, and all change sign in the inverted crystal.", "A powder's d is Kurtz and Perry's root mean square over orientations, which ignores phase matching. The largest d is a size, without its sign.", "Where a cation has a lone pair, as Pb, Bi and Sn can, r²SCAN can greatly overstate the polar distortion, as it did in PbTiO₃ and Sn₂P₂S₆.", "The tests that give the known error had no compound of Bi.", "The values leave out spin–orbit coupling.", "The remaining notes are on the crystal's structure and ground state.", "With spin–orbit coupling a gap in r²SCAN is usually too narrow, so it needn't be nearer the real one than the gap without."], "structure": {"cell": {"a": 6.718, "b": 7.147, "c": 7.597}, "sites": [["Bi", "4a", 0.1512, 0.1601, 0], ["Te", "4a", 0.1893, 0.6453, 0.1773], ["O", "4a", 0.0582, 0.2309, 0.7041], ["O", "4a", 0.0871, 0.4667, 0.0174], ["O", "4a", 0.2042, 0.8239, 0.5195], ["F", "4a", 0.0748, 0.1579, 0.3124]], "relaxed_in": "r²SCAN", "starting_structure": "a guess, made by putting other elements into another crystal's structure, and relaxing or resizing it with learned potentials"}, "values": {"powder_d_pm_per_V": 3.37, "largest_d_with_pump_and_harmonic_polarised_alike_pm_per_V": 5.85, "light_polarised_for_that_d": "along c", "d_pm_per_V": {"d33": 5.85, "d31": 2.31, "d32": 0.89}, "refractive_indices_for_light_polarised": {"along a": 2.18, "along b": 2.166, "along c": 2.09}, "miller_ratio_pm_per_V": 0.072}, "ground_state": {"method": "r²SCAN", "program": "dft", "energy_above_hull_meV_per_atom": 0, "magnetic_order": "none"}, "notes_on_the_results": {"notes": ["Miller's ratio is the powder's d over the cube of the mean linear susceptibility. The run bounds its own numerical error at 0.01 pm/V in an entry of d.", "The remaining notes are on the crystal's structure and ground state.", "Without spin–orbit coupling, a wide gap in r²SCAN of an oxide of Bi is typically within about 10% of the measured edge of absorption."]}, "run_times": {"this_property": ["r²SCAN DFPT Raman tensors and χ⁽²⁾ with their ground state (24 atoms, 18 k-points, 3×3×3 k-mesh for the density and further k-points of its own for the field's response): 2.0 min on 16 vCPUs (Intel Xeon)."]}}